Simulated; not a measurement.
{"formula": "Na2Ti6O13", "space_group": "C2/m", "property": "relaxed structure and ground state", "method": {"name": "HSEsol", "program": "dft", "in_general": "The crystal is relaxed with density functional theory in a plane-wave PAW code, using HSEsol, a hybrid of PBEsol with a quarter of exact exchange at short range, with spin. DFT starts from a learned potential's guess (PET-MAD or PET-OMat) where that lies near the starting structure, and from the starting structure too where the guess goes far. A few collinear magnetic orders are tried wherever a moment survives, and the relaxation keeps the starting symmetry unless such an order lowers it. All this is at 0 K, for perfectly ordered crystals, without zero-point energy, spin–orbit coupling, a Hubbard U or long-range dispersion forces. Here r²SCAN relaxes each crystal first and searches its magnetic orders. HSEsol then relaxes it again on a coarser k-mesh, and its energy is corrected to the usual mesh by the change that r²SCAN shows between the two. In HSE06, where we tested it, that leaves an error of about 2 meV per atom in an insulator, and up to 20 in a metal. Where both functionals give a crystal no moments and a gap of over 0.15 eV, and r²SCAN shows that the coarser mesh displaces its structure, that is corrected in the same way.", "caveats": ["HSEsol keeps HSE06's screening length, which HSE06's authors chose partly by its agreement with 13 solids' measured band gaps, and this crystal may have been among them."]}, "values": {"volume_Å3_per_atom": 11.87, "density_g_per_cm3": 3.61, "formation_energy_eV_per_atom": -3.114, "band_gap_eV": 4.74, "least_direct_gap_eV": 4.74, "magnetic_order": "none"}, "structure": {"cell": {"a": 14.991, "b": 3.7, "c": 9.097, "beta": 98.98}, "sites": [["Na", "4i", 0.4621, 0, 0.267], ["Ti", "4i", 0.1147, 0, 0.0956], ["Ti", "4i", 0.1662, 0, 0.4354], ["Ti", "4i", 0.2277, 0, 0.7701], ["O", "2a", 0, 0, 0], ["O", "4i", 0.0705, 0, 0.2919], ["O", "4i", 0.1272, 0, 0.6143], ["O", "4i", 0.1631, 0, 0.913], ["O", "4i", 0.2401, 0, 0.2462], ["O", "4i", 0.297, 0, 0.5711], ["O", "4i", 0.3557, 0, 0.882]], "relaxed_in": "HSEsol", "starting_structure": "a measured one from the Crystallography Open Database", "before_relaxation": {"space_group": "C2/m", "cell": {"a": 15.11, "b": 3.744, "c": 9.169, "beta": 98.98}, "sites": [["Na", "4i", 0.4611, 0, 0.2658], ["Ti", "4i", 0.1144, 0, 0.0973], ["Ti", "4i", 0.1663, 0, 0.4364], ["Ti", "4i", 0.228, 0, 0.7709], ["O", "2a", 0, 0, 0], ["O", "4i", 0.0705, 0, 0.2924], ["O", "4i", 0.1266, 0, 0.6141], ["O", "4i", 0.1637, 0, 0.9132], ["O", "4i", 0.24, 0, 0.2447], ["O", "4i", 0.297, 0, 0.5713], ["O", "4i", 0.3567, 0, 0.883]]}}, "measured": ["Measured at an unlisted temperature: a = 15.110 Å, b = 3.744 Å, c = 9.169 Å and β = 98.98° (Kataoka et al., Chemistry of Materials, 2011; COD 4000748). The relaxed volume is 2.7% smaller. In the measured cell, the relaxed fractional coordinates put every atom within 0.02 Å of its measured place."], "notes_on_the_results": {"notes": ["Relaxed Na₂Ti₆O₁₃: space group C2/m, 21 atoms in the primitive cell, 11.87 Å³ per atom, 3.61 g/cm³", "Neighbours: Na has 10 O (4 at 2.45 to 2.61 and 6 at 2.94 to 3.30 Å) [2 more O at 3.61 to 3.68 Å]. Ti1, Ti2 and Ti3 have 6 O at 1.74 to 2.22 Å [TiO₆ octahedron, uneven bonds, angles 76 to 109°]. O1 has 2 Ti at 1.80 Å (180° apart) and 4 Na at 3.17 Å. O2 has 2 Ti at 1.78 and 2.00 Å (108° apart) and 2 Na at 2.45 Å. O3 has 2 Ti at 1.81 and 1.90 Å (110° apart) and 2 Na at 2.61 Å. O4 has 2 Ti at 1.74 and 1.91 Å (169° apart) and 2 Na at 2.94 Å. O5 and O6 have 4 Ti at 1.92 to 2.22 Å. O7 has 3 Ti (2 at 1.91 and 1 at 2.03 Å). The shortest Ti–Ti distance is 3.04 Å, Na–Ti 3.37 Å and Na–Na 3.70 Å.", "Formation energy: −3.114 eV per atom, from bcc Na (space group Im-3m), ω-Ti (space group P6/mmm, ferrimagnetic in the lowest state that our search found in HSEsol, unlike the real metal; HSEsol puts this form 27 meV per atom lower than hcp Ti) and O₂ molecules.", "Magnetism: no moments.", "r²SCAN had relaxed the crystal to 12.18 Å³ per atom.", "Band gap (HSEsol): 4.74 eV, direct, at a point near k = (1, 0.33, 0). The valence bands are as high at a point near k = (0.38, 0.42, −0.2), to within 0.01 eV. On this structure r²SCAN's gap is 3.58 eV, and its least direct gap is 3.59 eV. Here k is in the reciprocal axes of the conventional cell."]}, "run_times": {"this_calculation": ["r²SCAN single point, 2 runs (21 atoms): 5 s (15 k-points) and 14 s (48 k-points, spin-polarised) on 4 vCPUs (AMD EPYC).", "r²SCAN single point, 2 runs (21 atoms): 7 s (160 k-points) and 9 s (150 k-points) on 16 vCPUs.", "r²SCAN relaxation (21 atoms, 48 k-points, 6 steps): 33 s on 4 vCPUs (Intel Xeon Platinum 8488C).", "HSEsol relaxation (21 atoms, 15 k-points, 6 steps): 4.1 min on 16 vCPUs (AMD EPYC).", "r²SCAN single point with band energies, 2 runs (21 atoms, 48 k-points): 5 s (bands at 38 k-points) and 8 s (bands at 90 k-points) on 16 vCPUs (AMD EPYC).", "HSEsol single point with band energies (21 atoms, 25 k-points, bands at 8 k-points): 82 s on 16 vCPUs (AMD EPYC).", "Together these used 99 vCPU-minutes."]}}